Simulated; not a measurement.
{"property": "core-level binding energies and their shifts (XPS)", "surface": "bare CoSi₂(111), ending in a Si–Co–Si trilayer", "species": "Co2(CO)8 (dicobalt octacarbonyl), adsorbed whole. 1 of its C is bonded to 1 Co of the surface; 1 of its O is bonded to 1 Si of the surface; 1 of its Co is bonded to 1 Si of the surface.", "structure_from": "r²SCAN+rVV10 in our DFT code relaxed it, after a search with a learned potential. It's the lowest structure found in which the adsorbate stays whole, but the search also met a lower product of a reaction. In that functional it lies at -1.20 eV from the clean slab and the free adsorbate.", "slab": "The slab was cut from the bulk crystal, with 3 Si–Co–Si trilayers. The lowest is held at the bulk's places. Here its cell has 54 Si, 29 Co, 8 C and 8 O in all, on 1.10 nm², which makes 0.91 of the added species per nm².", "definition": "A binding energy is the energy that takes one electron out of that atom's core shell, with the other electrons relaxed and the nuclei held, as in the main line of an X-ray photoelectron spectrum (XPS). It counts from the Fermi level. For a shift from a gas, the clean face's work function is added. A shift is this line less the other, so that a positive one is a higher binding energy. Its initial-state part is the change in the depth of the shell's Kohn–Sham level without a hole, and its final-state part is the rest, which is negative where the hole is better screened. Satellites, multiplets and vibrations are left out.", "method": "Plane-wave PAW DFT in VASP 6.6.1, in r²SCAN, RPBE and PBEsol, all on that one structure, with a cutoff of 450 eV, real-space projectors, Gaussian smearing of 0.15 eV, a shifted 3×3 mesh, and the Coulomb kernel cut off across the vacuum. The PAW files are Si_GW, Co, C and O. Each energy is the difference of two self-consistent total energies, with and without the hole (ΔSCF). The hole is spherical and has no spin, and the rest of the core is frozen. The runs have no spin. The electron goes to the Fermi level. Our own classical correction, for a charge and its mirror image with the calculated dipole, takes out the repulsion of the hole's periodic images. Charges are Bader's, from critic2, and count the hole's own. They're only a rough guide to a shift, since a hole makes its atom's basin swell, and the border between two atoms of one element moves easily. So a species' gain of Bader electrons overstates what the hole draws from the slab, most of all where its atom is bonded to the surface. A bond here is a distance within about 0.4 Å of the sum of two covalent radii.", "scale": "The calculation gives only differences, so each functional is made to match one measured line of each element, which no shift depends on: Co 2p3/2 at 778.06 eV from the Fermi level in CoTe₂ (as given by Shelke et al., 2025); O 1s at 539.9 eV in H2O gas (as given by Ozaki et al., 2016); C 1s at 290.84 eV in CH4 gas (as given by Wang and Chong, 2025); Si 2p3/2 at 107.1 eV in SiH4 gas (our estimate from the 107.3 eV that Ozaki et al., 2016 give for Si 2p, which we take for the doublet's centre).", "known_errors": "Our lab check was on faces of metals, clean and with atoms or small molecules. r²SCAN missed 19 measured shifts of the substrate's own top atoms by 0.07 eV on average, or 20% of their mean size (RPBE by 0.06 eV and PBEsol by 0.06 eV), and by 0.1 at most, and had the right sign in 15 of the 15 of 0.2 eV or more. It missed 34 binding energies by 0.20 eV on average, or 0.05% (RPBE by 0.26 eV and PBEsol by 0.27 eV), and by 0.7 at most. In a change of those from one species or surface to another it missed by 0.29 eV, or 23% of the changes' mean size. That met our own marks. It had no case like this one, with such a species on this sort of substrate, so these values' errors may be larger. A transition metal's own line in a compound is less sure: r²SCAN missed 6 measured shifts of Ti, Cr, Fe and Co between gases by 0.45 eV on average, or 18% (HSE06 by 0.30 eV). The scale of Co is set in a metallic crystal, and carries over to other materials less well. On such scales r²SCAN's binding energies of gases were off from measurements by -0.1 to +0.1 eV for Sn, -1.2 to -0.3 eV for Ti, -1.1 to -0.3 eV for Cr, +0.3 to +0.4 eV for Fe and +0.2 to +0.9 eV for Co (at most 0.3%), and no other element was tested. A distance between such a line and another element's has that error too, and shifts between like compounds should be surer. On the molecules by which we chose the PAW files, r²SCAN's shifts differed on average from those of all-electron PySCF, whose whole core relaxes, by 0.04 eV for Co (5%; 2 molecules; 0.17 eV in the final-state part alone), 0.03 eV for O (2%; 8 molecules; 0.05 eV in the final-state part alone), 0.05 eV for C (1%; 10 molecules; 0.03 eV in the final-state part alone) and 0.18 eV for Si (7%; 6 molecules; 0.11 eV in the final-state part alone). In tests on Al, Cu or Ru, a line moved by 0.02 eV on average and 0.07 at most with the holes twice as far apart, at the same coverage (6 holes, in PBEsol); by 0.01 eV on average and 0.02 at most with a finer k-mesh (6 holes, in PBEsol); by 0.04 eV on average and 0.14 at most with a cutoff of 600 eV and exact projectors (6 holes, in r²SCAN). At the top of a tall species the holes' distance moved one by 0.11 eV. No thicker slab of a metal was tested. No shift of a surface species from a free molecule was checked against measurements, and such a one also has the error of the face's vacuum level. The lines are for this coverage, and include the field of the species in the other cells. In three PBEsol tests outside metals, a quarter of the coverage moved a line by 0.14 to 0.37 eV, or 14 to 27% of the species' change to the vacuum level. A line also depends on its structure: bonds 0.02 Å shorter moved one molecule's Hf 4f by 0.22 eV.", "substrate": {"about": "Its own lines are of a hole in a supercell of 81 atoms of the bulk crystal, at the slab's calculated lattice. The scales' crystals have lattices of their own, so even a pure metal's line can differ a little from the one that sets its scale.", "binding_energy_eV": {"Co 2p3/2": {"r²SCAN": 778.54, "RPBE": 778.61, "PBEsol": 778.59}, "Si 2p3/2": {"r²SCAN": 99.39, "RPBE": 99.5, "PBEsol": 99.58}}, "clean_face's_work_function_eV": {"r²SCAN": 5.29, "RPBE": 5.06, "PBEsol": 5.2}, "work_function_with_the_species_in_r²SCAN_eV": 4.86}, "lines": [{"line": "Co 2p3/2", "atom": "Co1", "which_is": "Co in Co2(CO)8, bonded to 4 C and Co, and to Si of the surface", "atoms_like_it_with_itself": 1, "bond_lengths_ang": {"C": [1.78, 1.78, 1.8, 1.95], "Co": [2.71], "surface Si": [2.41]}, "height_over_the_clean_face's_outermost_heavy_atom_ang": 2.4, "binding_energy_eV": {"r²SCAN": 780.39, "RPBE": 780.35, "PBEsol": 780.34}, "shifts": [{"from": "the substrate's own line", "eV": {"r²SCAN": 1.85, "RPBE": 1.74, "PBEsol": 1.75}, "initial-state_part_in_r²SCAN_eV": 1.83, "final-state_part_in_r²SCAN_eV": 0.02}, {"from": "free Co2(CO)8's Co bonded to 5 C and Co", "eV": {"r²SCAN": -1.6, "RPBE": -1.72, "PBEsol": -1.72}, "initial-state_part_in_r²SCAN_eV": 0.58, "final-state_part_in_r²SCAN_eV": -2.18}], "in_r²SCAN": {"bader_charge_without_and_with_the_hole_e": [0.43, 0.33], "species'_gain_of_bader_electrons_with_the_hole": 0.89, "correction_for_the_hole's_images_already_included_eV": 0.0}}, {"line": "O 1s", "atom": "O2", "which_is": "O in Co2(CO)8, bonded to C, and to Si of the surface", "atoms_like_it_with_itself": 1, "bond_lengths_ang": {"C": [1.31], "surface Si": [1.78]}, "height_over_the_clean_face's_outermost_heavy_atom_ang": 1.6, "binding_energy_eV": {"r²SCAN": 531.71, "RPBE": 531.68, "PBEsol": 531.84}, "shifts": [{"from": "free Co2(CO)8's O bonded to C (the mean of 6 such atoms, at 540.09 eV in r²SCAN, which lie from 539.95 to 540.16)", "eV": {"r²SCAN": -3.09, "RPBE": -3.11, "PBEsol": -3.04}, "initial-state_part_in_r²SCAN_eV": -0.43, "final-state_part_in_r²SCAN_eV": -2.66}], "in_r²SCAN": {"bader_charge_without_and_with_the_hole_e": [-1.34, -0.85], "species'_gain_of_bader_electrons_with_the_hole": 0.77, "correction_for_the_hole's_images_already_included_eV": 0.0}}, {"line": "C 1s", "atom": "C3", "which_is": "C in Co2(CO)8, bonded to O and Co, and to Co of the surface", "atoms_like_it_with_itself": 1, "bond_lengths_ang": {"O": [1.31], "Co": [1.95], "surface Co": [1.84]}, "height_over_the_clean_face's_outermost_heavy_atom_ang": 1.2, "binding_energy_eV": {"r²SCAN": 284.98, "RPBE": 284.97, "PBEsol": 285.2}, "shifts": [{"from": "free Co2(CO)8's C bonded to O and Co (the mean of 6 such atoms, at 293.79 eV in r²SCAN, which lie from 293.64 to 293.86)", "eV": {"r²SCAN": -3.51, "RPBE": -3.39, "PBEsol": -3.37}, "initial-state_part_in_r²SCAN_eV": 0.15, "final-state_part_in_r²SCAN_eV": -3.66}], "in_r²SCAN": {"bader_charge_without_and_with_the_hole_e": [0.31, -0.36], "species'_gain_of_bader_electrons_with_the_hole": 1.11, "correction_for_the_hole's_images_already_included_eV": 0.0}}, {"line": "Co 2p3/2", "atom": "Co4", "which_is": "Co in Co2(CO)8, bonded to 4 C and Co", "atoms_like_it_with_itself": 1, "bond_lengths_ang": {"C": [1.77, 1.77, 1.78, 1.78], "Co": [2.71]}, "height_over_the_clean_face's_outermost_heavy_atom_ang": 4.8, "doubt": "The hole draws much of an electron from the slab, although it lies over 4 Å above the surface. That state may be weak in a spectrum, whose main line would then lie higher.", "binding_energy_eV": {"r²SCAN": 780.41, "RPBE": 780.41, "PBEsol": 780.43}, "shifts": [{"from": "the substrate's own line", "eV": {"r²SCAN": 1.87, "RPBE": 1.8, "PBEsol": 1.84}, "initial-state_part_in_r²SCAN_eV": 1.77, "final-state_part_in_r²SCAN_eV": 0.1}, {"from": "free Co2(CO)8's Co bonded to 5 C and Co", "eV": {"r²SCAN": -1.59, "RPBE": -1.67, "PBEsol": -1.64}, "initial-state_part_in_r²SCAN_eV": 0.5, "final-state_part_in_r²SCAN_eV": -2.09}], "in_r²SCAN": {"bader_charge_without_and_with_the_hole_e": [0.54, 0.41], "species'_gain_of_bader_electrons_with_the_hole": 0.91, "correction_for_the_hole's_images_already_included_eV": -0.02}}, {"line": "O 1s", "atom": "O5", "which_is": "O in Co2(CO)8, bonded to C", "atoms_like_it_with_itself": 7, "bond_lengths_ang": {"C": [1.14]}, "height_over_the_clean_face's_outermost_heavy_atom_ang": 5.7, "doubt": "The hole draws much of an electron from the slab, although it lies over 4 Å above the surface. That state may be weak in a spectrum, whose main line would then lie higher.", "binding_energy_eV": {"r²SCAN": 533.16, "RPBE": 533.06, "PBEsol": 533.17}, "shifts": [{"from": "free Co2(CO)8's O bonded to C (the mean of 6 such atoms, at 540.09 eV in r²SCAN, which lie from 539.95 to 540.16)", "eV": {"r²SCAN": -1.64, "RPBE": -1.72, "PBEsol": -1.71}, "initial-state_part_in_r²SCAN_eV": 0.33, "final-state_part_in_r²SCAN_eV": -1.97}], "in_r²SCAN": {"bader_charge_without_and_with_the_hole_e": [-1.14, -0.72], "species'_gain_of_bader_electrons_with_the_hole": 0.87, "range_of_the_like_atoms'_initial-state_shifts_from_this_one_eV": [-0.1, 0.11], "correction_for_the_hole's_images_already_included_eV": -0.07}}, {"line": "C 1s", "atom": "C6", "which_is": "C in Co2(CO)8, bonded to O and Co", "atoms_like_it_with_itself": 7, "bond_lengths_ang": {"O": [1.14], "Co": [1.8]}, "height_over_the_clean_face's_outermost_heavy_atom_ang": 2.8, "binding_energy_eV": {"r²SCAN": 286.71, "RPBE": 286.48, "PBEsol": 286.7}, "shifts": [{"from": "free Co2(CO)8's C bonded to O and Co (the mean of 6 such atoms, at 293.79 eV in r²SCAN, which lie from 293.64 to 293.86)", "eV": {"r²SCAN": -1.79, "RPBE": -1.88, "PBEsol": -1.87}, "initial-state_part_in_r²SCAN_eV": 0.49, "final-state_part_in_r²SCAN_eV": -2.28}], "in_r²SCAN": {"bader_charge_without_and_with_the_hole_e": [1.02, 0.36], "species'_gain_of_bader_electrons_with_the_hole": 0.9, "range_of_the_like_atoms'_initial-state_shifts_from_this_one_eV": [-0.24, 0.06], "correction_for_the_hole's_images_already_included_eV": 0.0}}, {"line": "Co 2p3/2", "atom": "Co7", "which_is": "surface Co bonded to 7 Si, and to C of the species", "atoms_like_it_with_itself": 1, "bond_lengths_ang": {"Si": "2.28 to 2.42", "species C": [1.84]}, "height_over_the_clean_face's_outermost_heavy_atom_ang": -0.5, "binding_energy_eV": {"r²SCAN": 778.85, "RPBE": 778.89, "PBEsol": 778.88}, "shifts": [{"from": "the substrate's own line", "eV": {"r²SCAN": 0.31, "RPBE": 0.29, "PBEsol": 0.29}, "initial-state_part_in_r²SCAN_eV": 0.35, "final-state_part_in_r²SCAN_eV": -0.04}], "in_r²SCAN": {"bader_charge_without_and_with_the_hole_e": [-0.85, -0.64], "correction_for_the_hole's_images_already_included_eV": 0.0}}, {"line": "Si 2p3/2", "atom": "Si8", "which_is": "surface Si bonded to 3 Co and 3 Si, and to O of the species", "atoms_like_it_with_itself": 1, "bond_lengths_ang": {"Co": [2.22, 2.25, 2.32], "Si": [2.54, 2.58, 2.59], "species O": [1.78]}, "height_over_the_clean_face's_outermost_heavy_atom_ang": -0.1, "binding_energy_eV": {"r²SCAN": 99.73, "RPBE": 99.78, "PBEsol": 99.86}, "shifts": [{"from": "the substrate's own line", "eV": {"r²SCAN": 0.34, "RPBE": 0.29, "PBEsol": 0.29}, "initial-state_part_in_r²SCAN_eV": 0.31, "final-state_part_in_r²SCAN_eV": 0.03}], "in_r²SCAN": {"bader_charge_without_and_with_the_hole_e": [1.1, 0.26], "correction_for_the_hole's_images_already_included_eV": 0.0}}, {"line": "Si 2p3/2", "atom": "Si9", "which_is": "surface Si bonded to 3 Co and Si, and to Co of the species", "atoms_like_it_with_itself": 1, "bond_lengths_ang": {"Co": [2.26, 2.27, 2.31], "Si": [2.6], "species Co": [2.41]}, "height_over_the_clean_face's_outermost_heavy_atom_ang": 0.1, "binding_energy_eV": {"r²SCAN": 99.21, "RPBE": 99.34, "PBEsol": 99.45}, "shifts": [{"from": "the substrate's own line", "eV": {"r²SCAN": -0.18, "RPBE": -0.16, "PBEsol": -0.12}, "initial-state_part_in_r²SCAN_eV": -0.04, "final-state_part_in_r²SCAN_eV": -0.14}], "in_r²SCAN": {"bader_charge_without_and_with_the_hole_e": [0.65, -0.25], "correction_for_the_hole's_images_already_included_eV": 0.0}}], "agreement_of_the_functionals": {"shifts_whose_sign_they_agree_on": 11, "shifts_whose_sign_they_disagree_on": 0, "their_mean_span": "0.08 eV, or 5% of the shifts' mean size"}, "clean_face's_top_atoms'_binding_energies_in_r²SCAN_eV": ["Si bonded to 3 Co and 3 Si, 0.0 Å deep: 98.54", "Co bonded to 7 Si, 0.7 Å deep: 778.24", "Si bonded to 4 Co and 3 Si, 1.4 Å deep: 99.23", "Si bonded to 4 Co, 2.9 Å deep: 99.33"], "structure": {"about": "In Å, with z along the outward normal. The atoms with lines are numbered, and the rest of the species and the slab's nearest atoms follow.", "cell_ang": [[11.259, 0.0, 0.0], [-5.629, 9.75, 0.0], [0.0, 0.0, 25.0]], "atoms": ["Co1 0.00 0.00 0.00", "O2 -2.68 -0.18 -0.84", "C3 -1.51 0.32 -1.19", "Co4 -1.15 0.56 2.39", "O5 1.08 -1.06 3.30", "C6 1.67 -0.56 0.36", "Co7 -1.37 0.86 -2.95", "Si8 -3.34 -0.27 -2.49", "Si9 0.55 -0.29 -2.33", "C 0.37 1.73 0.26", "O 0.67 2.81 0.47", "O 2.72 -0.95 0.55", "C -0.73 -1.56 0.42", "O -1.17 -2.58 0.70", "C -2.42 -0.58 2.89", "O -3.23 -1.29 3.26", "C -2.20 1.60 1.40", "O -2.90 2.31 0.85", "C 0.23 -0.43 2.87", "C -0.73 1.88 3.49", "O -0.50 2.71 4.23", "Co -5.14 0.85 -3.15", "Co -3.28 -2.41 -3.21", "Co 0.48 -2.41 -3.10", "Co 2.35 0.84 -3.10", "Si -1.41 3.08 -2.43", "Si 0.48 1.92 -3.85", "Si -1.37 -1.29 -3.84", "Si -3.24 1.93 -3.84", "Si -1.39 0.85 -5.37", "Si -5.19 -1.34 -3.87", "Si 2.37 -1.33 -3.86", "Si -1.41 -3.51 -2.53", "Si 2.38 3.02 -2.44", "Si -7.01 -0.22 -2.47"]}, "run_times": ["the ground state of a slab in VASP, in PBEsol and then RPBE and then r²SCAN (99 atoms): 2,243 s on 16 vCPUs (AMD EPYC).", "a core hole of a slab in VASP, in PBEsol and then RPBE and then r²SCAN, 9 runs (99 atoms): 1,596 to 3,650 s each on 16 vCPUs (AMD EPYC, Intel Xeon)."]}